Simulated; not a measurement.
{"formula": "Y(SeO3)Cl", "space_group": "Pnma", "property": "electric field gradients and quadrupole couplings", "method": {"name": "r²SCAN", "program": "dft", "known_error": "In our tests on 74 crystals, 83 quadrupole couplings of various elements lay typically 10% from the measured ones, and within 25% four times in five, though small ones can be far off."}, "notes": ["The gradients are for atoms at rest. Vzz is the tensor's principal value of largest size. A coupling is the size of eQVzz/h, for the isotope's tabulated quadrupole moment Q (Stone, IAEA, INDC(NDS)-0833, 2021). A site's number counts its element's sites in the structure's order.", "The remaining notes are on the crystal's structure and ground state.", "The gap in r²SCAN is typically 20 to 30% too narrow, by our tests."], "values": {"sites": {"Y": {"Vzz_1e21_V_per_m2": -5.92, "asymmetry": 0.43}, "Se": {"Vzz_1e21_V_per_m2": -36.0, "asymmetry": 0.17}, "Cl": {"Vzz_1e21_V_per_m2": 5.5, "asymmetry": 0.33, "Vzz_axis": "at 18° to its shortest bond (to Y)", "isotope": "35Cl", "quadrupole_coupling_size_MHz": 10.9, "highest_NQR_line_MHz": 5.53}, "O1": {"Vzz_1e21_V_per_m2": 13.1, "asymmetry": 0.16, "isotope": "17O", "quadrupole_coupling_size_MHz": 8.13, "highest_NQR_line_MHz": 2.43}, "O2": {"Vzz_1e21_V_per_m2": 13.3, "asymmetry": 0.11, "isotope": "17O", "quadrupole_coupling_size_MHz": 8.21, "highest_NQR_line_MHz": 2.46}}}, "structure": {"cell": {"a": 7.295, "b": 6.941, "c": 8.801}, "sites": [["Y", "4c", 0.1045, 0.25, 0.0387], ["Se", "4c", 0.2116, 0.25, 0.6327], ["Cl", "4c", 0.4374, 0.25, 0.1844], ["O", "4c", 0.2512, 0.25, 0.8199], ["O", "8d", 0.1409, 0.573, 0.0693]], "relaxed_in": "r²SCAN", "starting_structure": "a calculated one from the Materials Project"}, "ground_state": {"method": "r²SCAN", "program": "dft", "energy_above_hull_meV_per_atom": 0, "magnetic_order": "none"}, "notes_on_the_results": {"notes": ["By Löwdin's projections, Cl's p orbital along the axis of Vzz holds 1.78 electrons, and the two across it 1.89 each on average. These counts move charge from anions to cations, so they compare only between sites with like neighbours, and to about 0.03 electron. In our tests an imbalance of under 0.2 electron followed the gradient poorly."]}, "run_times": {"this_property": ["r²SCAN single point with electric field gradients (24 atoms, 96 k-points): 12 s on 16 vCPUs (Intel Xeon).", "r²SCAN single point (24 atoms, 96 k-points): 25 s on 16 vCPUs (Intel Xeon).", "Together these used 9.9 vCPU-minutes."]}}